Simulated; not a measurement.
{"formula": "Ni2PdCu3", "space_group": "R-3m", "property": "Bader charges", "method": {"name": "r²SCAN, with Bader's analysis of the density", "program": "our DFT code", "known_error": "In our tests on over 100 crystals, our DFT code's and VASP's mean charges of an element differed by 0.01 e in the median, and by about 0.3 e at most, in perchlorates, where our DFT code's match a calculation with all the electrons."}, "notes": ["Sites are numbered by element in the order of the structure's list, and are given only where an element's atoms differ by 0.05 e or more.", "A Bader charge is not an oxidation state: in a salt it's usually smaller, and in an alloy it also counts how the atoms share the space.", "Our own script averages the atoms' charges, and gives any maximum of the density on a bond between two like atoms of a non-metal or metalloid to those atoms.", "Electrons between the atoms, as in an electride, count as an atom's unless the density has a maximum there.", "The remaining notes are on the crystal's structure and ground state.", "r²SCAN can give a metal moments that are too large, or that the real one lacks, and can choose the wrong order."], "caution": "The crystal's structure or ground state is in some doubt; see the notes after the results.", "values": {"mean_charges_e": {"Ni": 0.03, "Pd": -0.39, "Cu": 0.11}, "charges_of_unlike_sites_e": {"Ni1": -0.01, "Ni2": 0.05}, "mean_basin_volumes_Å3": {"Ni": 11.3, "Pd": 15.1, "Cu": 11.0}}, "structure": {"cell": {"a": 5.091, "c": 18.892}, "sites": [["Ni", "3a", 0, 0, 0], ["Ni", "9e", 0.5, 0, 0], ["Pd", "6c", 0, 0, 0.2219], ["Cu", "18h", 0.1651, 0.8349, 0.5583]], "relaxed_in": "r²SCAN", "starting_structure": "a calculated one from the Alexandria database"}, "ground_state": {"method": "r²SCAN", "program": "our DFT code", "energy_above_hull_meV_per_atom": 79, "magnetic_order": "ferromagnetic", "kind_of_order_is_decided_in_this_method": false}, "notes_on_the_results": {"notes": ["The remaining notes are on the crystal's structure and ground state.", "The magnetic order is undecided, since the lowest states are too close to rank with confidence."]}, "run_times": {"this_property": ["Our DFT code, r²SCAN single point with Bader charges (12 atoms, 784 k-points, spin-polarised): 66 s on 16 vCPUs (Intel Xeon)."]}}